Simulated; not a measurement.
{"formula": "Dy3S4", "space_group": "I-43d", "property": "orbital make-up of the electronic states", "method": {"name": "r²SCAN, with Löwdin's projections of the states", "program": "our DFT code", "known_error": "In our tests on 61 crystals, our DFT code and VASP agreed within 0.05 eV on a centre and 1 point on a share nine times in ten, but another choice of orbitals often changes a share by 10 to 60% of itself, and typically moves a centre by 0.1 eV, or by 0.3 for an early metal's d and 0.7 for a metal's p."}, "notes": ["Our DFT code projects the states on free atoms' orbitals, made orthogonal by Löwdin's method, and our own script averages over energy, so counts and shares are approximate.", "A shell's centre is the mean energy of the middle 80% of its filled states, over all its element's atoms, and its marks are the means around their 10% and 90% points. Its count includes its share of the bonds, so a formally empty shell has one too.", "Energies are from the Fermi level, and states are counted down to −17 eV. A shell may have gaps between its marks, so its centre is a mean and needn't be a level. Weight in a distant band can pull a mark far out, and the centre too.", "Densities of states are of both spins, and are converged to about 5%, except beside narrow peaks and in dips. Those at the Fermi level are averaged over about 0.1 eV, so beside a steep edge they take in its tail.", "The rest of the states lies in shells that aren't named, such as most elements' outer s, or in no orbital, as between the atoms. Most metals' empty p shells aren't projected on, so their neighbours' counts and shares take in part of that weight.", "The d shell of Dy is wide enough to take in part of the neighbours' states, so its weight in the filled states and at the Fermi level can be too high.", "The remaining notes are on the crystal's structure and ground state.", "A real form can lie above another if it is made at high pressure or temperature. DFT can also misrank two forms, as r²SCAN puts rutile above anatase, and hcp Co above bcc.", "Dy is calculated as trivalent, with its 4f electrons held in the core, so their moment and levels are left out. Its PAW file is pslibrary's, regenerated with an added f projector that was set by agreement with VASP."], "caution": "The crystal's structure or ground state is in some doubt; see the notes after the results.", "values": {"filled_shells": {"Dy 5d": {"electrons_per_atom": 2.0, "centre_eV": null, "lower_mark_eV": null, "upper_mark_eV": -1.0}, "S 3p": {"electrons_per_atom": 4.7, "centre_eV": -5.25, "lower_mark_eV": -7.0, "upper_mark_eV": -3.7}}, "states_at_the_fermi_level_per_eV_per_atom": 0.6, "mean_states_per_eV_per_atom_in_ranges_from_the_fermi_level": {"−1.5 to 0 eV": 0.096, "−0.3 to 0 eV": 0.37, "0 to 0.3 eV": 0.9, "0 to 1.5 eV": 0.66}, "shares_at_the_fermi_level_percent": {"Dy 5d": 80, "S 3p": 9, "the rest": 11}, "states_at_the_fermi_level_per_eV_per_atom_of_its_element": {"Dy 5d": 1.11, "S 3p": 0.1}}, "structure": {"cell": {"a": 8.284}, "sites": [["Dy", "12a", 0.375, 0, 0.25], ["S", "16c", 0.0708, 0.0708, 0.0708]], "relaxed_in": "r²SCAN", "starting_structure": "a calculated one from the Materials Project"}, "ground_state": {"method": "r²SCAN", "program": "our DFT code", "energy_above_hull_meV_per_atom": 98, "magnetic_order_without_4f_moments": "none"}, "notes_on_the_results": {"notes": ["Part of Dy 5d lies far down, among the s bands, which pull its lower mark down to −14.0 eV, and can pull its centre too, which comes out at −5.84 eV, so neither is given as a value.", "Within 1.5 eV of the Fermi level the density of states, per eV and atom and averaged over about 0.1 eV, is highest (1.05) at +0.30 eV. It stays above half of that from −0.08 to +0.47 eV. Unaveraged, it is under 0.002, as in a gap or a very light band, from about −3.08 to −0.78 eV.", "The remaining notes are on the crystal's structure and ground state.", "Another structure of this formula, one from Alexandria in space group Cmmm, lies 88 meV per atom below the crystal."]}, "run_times": {"this_property": ["Our DFT code, r²SCAN single point with density of states (14 atoms, 6×6×6 k-mesh, 11×11×11 k-mesh for the density of states): 21 s on 16 vCPUs (AMD EPYC)."]}}